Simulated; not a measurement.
{"formula": "HfTiCu4", "space_group": "Cmmm", "property": "a calculation that gave no result", "of": {"calculation": "magnetocrystalline anisotropy", "settings": {"functional": "r2SCAN", "self-consistent": false}}, "method": {"name": "magnetocrystalline anisotropy, for the crystal as relaxed in r²SCAN", "program": "dft"}, "notes": ["The remaining notes are on the crystal's structure and ground state.", "r²SCAN can give a metal moments that are too large, or that the real one lacks, and can choose the wrong order."], "structure": {"cell": {"a": 4.527, "b": 8.26, "c": 4.516}, "sites": [["Hf", "2a", 0, 0, 0], ["Ti", "2c", 0.5, 0, 0.5], ["Cu", "4i", 0, 0.3264, 0], ["Cu", "4j", 0, 0.1796, 0.5]], "relaxed_in": "r²SCAN", "starting_structure": "a calculated one from the Alexandria database"}, "ground_state": {"method": "r²SCAN", "program": "dft", "energy_above_hull_meV_per_atom": 43, "magnetic_order": "antiferromagnetic"}, "notes_on_the_results": {"notes": ["The anisotropy is not settled, since the spins' response to spin–orbit coupling could not be solved."]}, "run_times": {"this_calculation": ["r²SCAN single point with force-theorem magnetic anisotropy, stopped by an error (12 atoms, 216 k-points, spin-polarised): 32 s on 16 vCPUs (AMD EPYC)."]}}